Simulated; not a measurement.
{"title": "Infrared bands before and after a step. H* + H* → H₂(g), at two neighbouring top atoms (Ga–H and Ga–H) on H-covered GaN(0001)", "sort": "recombinative desorption", "process": "epitaxy on GaN from the vapour, or its doping, pretreatment or contamination", "equation": "H* + H* → H₂(g)", "surface": "H-covered GaN(0001): the face that ends in Ga. Three top atoms in four bear H. The site is two neighbouring top atoms (Ga and Ga), which each bear H. In the equation, * marks a group on the surface.", "series": [{"series": "recombinative desorption, as the reaction changes (crystal: GaN; face: (0001); cover of the other sites: H; site: two neighbouring top atoms)", "what_changes": "the reaction", "here": "H* + H* → H₂(g), at two neighbouring top atoms (Ga–H and Ga–H), with one top atom in four uncovered"}, {"series": "recombinative desorption, as the crystal changes (reaction: H* + H* → H₂(g); face: (0001); cover of the other sites: H; site: two neighbouring top atoms)", "what_changes": "the crystal", "here": "GaN, at two neighbouring top atoms (Ga–H and Ga–H), with one top atom in four uncovered"}, {"series": "recombinative desorption, as the face changes (reaction: H* + H* → H₂(g); crystal: GaN; cover of the other sites: H)", "what_changes": "the face", "here": "(0001), at two neighbouring top atoms (Ga–H and Ga–H), with one top atom in four uncovered"}, {"series": "recombinative desorption, as the site's atoms change (reaction: H* + H* → H₂(g); crystal: GaN; face: (0001); cover of the other sites: H; site: two neighbouring top atoms)", "what_changes": "the site's atoms", "here": "at two neighbouring top atoms (Ga–H and Ga–H), with one top atom in four uncovered"}, {"series": "recombinative desorption, as the strain changes (reaction: H* + H* → H₂(g); crystal: GaN; face: (0001); cover of the other sites: H; at two neighbouring top atoms (Ga–H and Ga–H), with one top atom in four uncovered)", "what_changes": "the strain", "here": "none"}, {"series": "recombinative desorption, as a guest atom changes (reaction: H* + H* → H₂(g); crystal: GaN; face: (0001); cover of the other sites: H; at two neighbouring top atoms (Ga–H and Ga–H), with one top atom in four uncovered)", "what_changes": "a guest atom", "here": "none"}], "method": {"structures": "The slab has 8 atomic layers, and was built at the bulk's r²SCAN+rVV10 lattice constants. Its lowest two layers are held, as is the underside's ending of H on three dangling bonds in four and BF₃ on the fourth. The top's reconstruction and cover were chosen, and weren't tested against others. A learned potential (or in a few steps a rule) proposed the step's product, and r²SCAN+rVV10 in our DFT code relaxed it and the surface before the step. Lower forms may exist. The periodic cell is 11.01 by 11.01 Å at 120°, with about 10 Å of vacuum along z. For this record each method relaxed all but the 45 held atoms again, in that same cell, by our quasi-Newton optimiser on VASP's forces, to 0.015 eV/Å unless a doubt says otherwise.", "dft": "Plane-wave PAW DFT in VASP 6.6.1, with a cutoff of 520 eV, a 2×2 mesh of k-points shifted from Γ by 0.5 and 0.5 of a step, Gaussian smearing of 0.02 eV, a dipole correction, and no spin unless a note says so. A value is r²SCAN+rVV10's unless it names another method.", "vibrations": "Each method's force constants are from central differences of its forces, at ±0.03 Å, or ±0.015 Å for an H on C, N, O, F or another H. Only the atoms whose positions are listed move: the added and the reacting groups, some other groups whose bond to H the step stretches, shortens or turns, and some of the atoms that hold them. The others are held in place, and atoms that a translation of the slab relates share their constants.", "bands": "A band gathers nearby modes with one assignment, and gives their summed intensity and their mean wavenumber, weighted by the intensities of r²SCAN+rVV10's modes. Another method's modes, and those with every moving H replaced by D, are matched by overlap, and left out where that is poor. Modes under 300 cm⁻¹ aren't given, nor the slab's own, nor most that are dark because like groups move out of phase. A band's coupling is the kinetic energy that the held neighbours would have as free masses, as a share of its own. It's stated from 4%, where the band is less sure, and the band is left out from 8%, or from 30% for a ligand's own motion. Some that are given still lie among the slab's own phonons, and would mix with them.", "assignments": "Our code makes the assignments, by each bond's share of the potential energy and the bends' kinetic energies. Shares are rough for bends, and for bonds in a ring or a bridge, so a name with a share under half is unsure too. “On” lists a group's bonded neighbours, and a dash says nothing of a bond's order. A force constant is the Cartesian one between the bond's two atoms, along the bond, and not a valence one.", "intensities": "An intensity is the usual double-harmonic one, per mole of cells, for only the named directions of the field. The normal one is from the slope of the whole cell's dipole, so it includes the slab's screening, and is that for a field in the vacuum. That slope is found from the forces in fields of ±0.1 V/Å. The in-plane one sums both directions, from PBEsol's Born charges by perturbation theory, with no dipole correction. These are rough on so few k-points, and what their sum misses zero by is taken off the slab's own heavy atoms.", "anharmonicity": "“With anharmonicity” is an estimate for stretches of H, which takes each bond as a Morse oscillator whose exponent is from DFT's forces at ±0.06 Å, with one exponent for all of a carbon's H. It's rough for hydrogen-bonded groups."}, "known_errors": ["Against 31 measured bands of groups on semiconductors, r²SCAN+rVV10's wavenumbers (with anharmonicity for stretches of H, and otherwise harmonic) are a median 0.6% off, or 12 cm⁻¹, with 12 too high. 30 are within 6%, and the worst is 7% off. Of 23 differences of 20 cm⁻¹ or more between like bands, 23 have the right sign, and their median error is 30%. That passed our marks, which were a median of 2.5%, nine in ten within 6%, four signs in five, and differences to 50%.", "Intensities weren't checked on surfaces. In 21 measured bands of 8 small gases, r²SCAN+rVV10's are a median 18% off, and lie between 0.7 and 1.6 times the measured ones, which are themselves unsure by 10 to 20%.", "On 10 structures, letting one more shell of atoms move moved the bands above 1200 cm⁻¹ by a median of under 0.1% (at most 0.9%), and moved or split the lower ones by a median 0.7% (at most 7.4%). The former's intensities of over 10 km/mol changed by a median of under 1% (at most 87%).", "On 10 structures, a cutoff of 800 eV with finer grids (or on a metal a finer k-mesh and semicore shells) moved the bands above 1200 cm⁻¹ by a median 0.4% (at most 0.9%), and moved or split the lower ones by a median 0.2% (at most 2.1%). The former's intensities of over 10 km/mol changed by a median 3% (at most 25%).", "Wavenumbers are unscaled, and are for this one structure at rest, with its periodic images moving in phase. Overtones, Fermi resonances, line widths, temperature, other conformers and sites, and coupling to groups that are held are all left out."], "before_the_step": {"moving_atoms": "Ga₂H₂", "modes_given": "2 of 12", "bands": [{"assignment": "Ga–H stretch of GaH on three N", "at": "Ga3 Ga6", "modes": 2, "harmonic_per_cm": {"r²SCAN+rVV10": 1996, "rev-vdW-DF2": 1932, "PBEsol": 1945}, "range_per_cm": [1987, 1996], "with_anharmonicity_per_cm": 1926, "harmonic_with_D_per_cm": 1420, "normal_intensity_km_per_mol": {"r²SCAN+rVV10": 58, "rev-vdW-DF2": 50, "PBEsol": 46}, "in_plane_intensity_km_per_mol": {"PBEsol": 0.7}, "bond_Å": {"r²SCAN+rVV10": 1.549, "rev-vdW-DF2": 1.559, "PBEsol": 1.554}, "force_constant_eV_per_Å2": 13.1}], "strongest_left_out_for_their_coupling": ["bend of GaH on three N"], "agreement": "rev-vdW-DF2's wavenumbers lie a mean 3.2% below r²SCAN+rVV10's. PBEsol's wavenumbers lie a mean 2.6% below r²SCAN+rVV10's.", "positions_Å": "Ga3 0.93 1.61 15.29; Ga6 3.64 3.18 15.29; H125 3.67 3.18 16.84; H126 0.92 1.58 16.84"}, "difference_spectrum": {"about": "r²SCAN+rVV10's harmonic spectrum of the moving groups alone, after the step less before, for a field along the normal, with Gaussian lines 20 cm⁻¹ wide at half height. These are its largest peaks above 950 cm⁻¹ that come from the bands given, each as the km/mol of one line of the same height. A band that only shifts makes a loss beside a gain, though one of the two can be too low or too weak to be listed. Gases aren't included. Nor are any groups that were held, whose intensities can change by as much or more, as an adsorbate screens or turns them.", "peaks": [{"per_cm": 1996, "loss": 58, "mostly": "Ga–H stretch of GaH on three N"}]}, "notes": ["No bands were calculated after the step, where the reacting site has only bare atoms."], "run_times": ["r²SCAN+rVV10 relaxation in VASP, after a rough warm-up in PBEsol (126 atoms): 5,134 s on 32 vCPUs (AMD EPYC).", "r²SCAN+rVV10 force constants and dipole derivatives by finite differences in VASP, after a rough warm-up in PBEsol, 2 runs (126 atoms): 6,569 to 7,868 s each on 32 vCPUs (AMD EPYC, Intel Xeon).", "r²SCAN+rVV10 forces in two fields along the normal in VASP, after a rough warm-up in PBEsol (126 atoms): 2,589 s on 32 vCPUs (AMD EPYC).", "rev-vdW-DF2 relaxation in VASP, after a rough warm-up in PBEsol (126 atoms): 1,316 s on 32 vCPUs (AMD EPYC).", "rev-vdW-DF2 force constants and dipole derivatives by finite differences in VASP, after a rough warm-up in PBEsol (126 atoms): 7,268 s on 32 vCPUs (AMD EPYC).", "rev-vdW-DF2 forces in two fields along the normal in VASP, after a rough warm-up in PBEsol (126 atoms): 1,549 s on 32 vCPUs (Intel Xeon).", "PBEsol relaxation in VASP, after a rough warm-up in PBEsol (126 atoms): 932 s on 32 vCPUs (AMD EPYC).", "PBEsol force constants and dipole derivatives by finite differences in VASP, after a rough warm-up in PBEsol (126 atoms): 3,159 s on 32 vCPUs (AMD EPYC).", "PBEsol Born charges by perturbation theory in VASP, after a rough warm-up in PBEsol (126 atoms): 5,249 s on 32 vCPUs (Intel Xeon).", "PBEsol forces in two fields along the normal in VASP, after a rough warm-up in PBEsol (126 atoms): 798 s on 32 vCPUs (Intel Xeon)."]}